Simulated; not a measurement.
{"formula": "ZrO2", "space_group": "P2_1/c", "property": "relaxed structure and ground state", "method": {"name": "MS2", "program": "VASP 6.6.1", "in_general": "The crystal is relaxed with density functional theory in VASP, a plane-wave PAW code, using MS2, a meta-GGA functional, with spin. DFT starts from a learned potential's guess (PET-MAD or PET-OMat) where that lies near the starting structure, and from the starting structure too where the guess goes far. A few collinear magnetic orders are tried wherever a moment survives, and the relaxation keeps the starting symmetry unless such an order lowers it. All this is at 0 K, for perfectly ordered crystals, without zero-point energy, spin–orbit coupling, a Hubbard U or long-range dispersion forces. VASP gives the energies, forces and stresses, and our own optimiser moves the atoms and the cell, with the stress corrected for the finite cutoff. In our tests, runs on one structure settled in states up to 0.17 eV per atom apart, and volumes were up to 8% too small."}, "values": {"volume_Å3_per_atom": 11.76, "density_g_per_cm3": 5.8, "formation_energy_eV_per_atom": -3.563, "band_gap_eV": 3.92, "least_direct_gap_eV": 3.97, "magnetic_order": "none"}, "structure": {"cell": {"a": 5.145, "b": 5.228, "c": 5.319, "beta": 99.44}, "sites": [["Zr", "4e", 0.2235, 0.0429, 0.2899], ["O", "4e", 0.0505, 0.7423, 0.5219], ["O", "4e", 0.43, 0.1642, 0.6577]], "relaxed_in": "MS2", "starting_structure": "a measured one from the Crystallography Open Database", "before_relaxation": {"space_group": "P2_1/c", "cell": {"a": 5.148, "b": 5.21, "c": 5.316, "beta": 99.21}, "sites": [["Zr", "4e", 0.2247, 0.0399, 0.2909], ["O", "4e", 0.051, 0.7401, 0.522], ["O", "4e", 0.432, 0.171, 0.658]]}}, "measured": ["Measured at 298 K: a = 5.148 Å, b = 5.210 Å, c = 5.316 Å and β = 99.21° (Suzuki-Muresan et al., Journal of Applied Crystallography, 2010; COD 2300296). The relaxed volume is 0.3% larger. In the measured cell, the relaxed fractional coordinates put every atom within 0.04 Å of its measured place."], "notes_on_the_results": {"notes": ["Relaxed ZrO₂: space group P2_1/c, 12 atoms in the primitive cell, 11.76 Å³ per atom, 5.80 g/cm³", "Neighbours: Zr has 7 O at 2.05 to 2.27 Å. O1 has 4 Zr at 2.15 to 2.27 Å. O2 has 3 Zr (1 at 2.05, 1 at 2.07 and 1 at 2.16 Å). The shortest Zr–Zr distance is 3.35 Å.", "Formation energy: −3.563 eV per atom, from hcp Zr (space group P6_3/mmc) and O₂ molecules.", "Magnetism: no moments survive from a start with parallel spins.", "Band gap (MS2): 3.92 eV, indirect, from Γ to the zone-boundary point k = (0.5, 0, 0). The least direct gap is 3.97 eV, at a point near k = (0.45, 0, 0.14). Here k is in the reciprocal axes of the conventional cell."]}, "run_times": {"this_calculation": ["VASP, MS2 single point, 2 runs (12 atoms): 2.9 min (144 k-points) and 3.6 min (36 k-points, spin-polarised, light settings) on 4 vCPUs (Intel Xeon).", "The learned potential PET-OMat, finite-difference Hessian to precondition DFT's relaxation (12 atoms): 13 s on 4 vCPUs (AMD EPYC).", "VASP, MS2 relaxation (12 atoms, 36 k-points, 4 steps): 4.3 min on 4 vCPUs (Intel Xeon).", "VASP, MS2 single point with band energies (12 atoms, 72 k-points, bands at 189 k-points): 7.1 min on 16 vCPUs (AMD EPYC).", "Together these used 2.6 vCPU-hours."]}}